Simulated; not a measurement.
{"formula": "HgIn2Se4", "space_group": "I-4", "property": "relaxed structure and ground state", "method": {"name": "r²SCAN", "program": "dft", "spin_orbit_shift_from": {"band gap": "r²SCAN+SOC", "formation energy": "r²SCAN+SOC"}, "in_general": "The crystal is relaxed with density functional theory in a plane-wave PAW code, using r²SCAN, a meta-GGA functional, with spin. DFT starts from a learned potential's guess (PET-MAD or PET-OMat) where that lies near the starting structure, and from the starting structure too where the guess goes far. A few collinear magnetic orders are tried wherever a moment survives, and the relaxation keeps the starting symmetry unless such an order lowers it. All this is at 0 K, for perfectly ordered crystals, without zero-point energy, spin–orbit coupling, a Hubbard U or long-range dispersion forces."}, "structure": {"cell": {"a": 5.943, "c": 11.661}, "sites": [["Hg", "2a", 0, 0, 0], ["In", "2b", 0, 0, 0.5], ["In", "2c", 0, 0.5, 0.25], ["Se", "8g", 0.2256, 0.2626, 0.6373]], "relaxed_in": "r²SCAN", "starting_structure": "a measured one from the Crystallography Open Database", "before_relaxation": {"space_group": "I-4", "cell": {"a": 5.764, "c": 11.8}, "sites": [["Hg", "2a", 0, 0, 0], ["In", "2b", 0, 0, 0.5], ["In", "2c", 0, 0.5, 0.25], ["Se", "8g", 0.23, 0.27, 0.637]]}}, "values": {"volume_Å3_per_atom": 29.42, "density_g_per_cm3": 6.02, "formation_energy_eV_per_atom": -0.596, "cohesive_energy_eV_per_atom": 2.79, "band_gap_eV": 1.05, "least_direct_gap_eV": 1.05, "formation_energy_with_spin_orbit_eV_per_atom": -0.601, "band_gap_with_spin_orbit_eV": 0.93, "magnetic_order": "none"}, "measured": ["Measured at an unlisted temperature: a = 5.764 Å and c = 11.800 Å (Hahn et al., Zeitschrift für anorganische und allgemeine Chemie 279, 241, 1955; COD 1537377). The relaxed volume is 5.1% larger. In the measured cell, the relaxed fractional coordinates put every atom within 0.05 Å of its measured place."], "notes_on_the_results": {"notes": ["Relaxed HgIn₂Se₄: space group I-4, 7 atoms in the primitive cell, 29.42 Å³ per atom, 6.02 g/cm³", "Neighbours: Hg has 4 Se at 2.69 Å [HgSe₄ tetrahedron]. In1 has 4 Se at 2.61 Å [InSe₄ tetrahedron, angles 104 to 112°]. In2 has 4 Se at 2.61 Å [InSe₄ tetrahedron, angles 105 to 120°]. Se has 2 In at 2.61 Å and 1 Hg at 2.69 Å.", "Formation energy: −0.596 eV per atom, from solid Hg (space group R-3m), tetragonal In (space group I4/mmm) and trigonal Se (space group P3_121).", "Magnetism: no moments survive from a start with parallel spins.", "Band gap (r²SCAN): 1.05 eV, direct, at Γ.", "Band gap in r²SCAN, with spin–orbit coupling: 0.93 eV, against 1.05 eV without it. With it the gap is direct, or nearly so.", "In r²SCAN the coupling lowers the formation energy by 0.005 eV per atom, to −0.601."]}, "run_times": {"this_calculation": ["r²SCAN single point, 3 runs (7 atoms): from 5 s (32 k-points) to 19 s (4×4×4 k-mesh, spin-polarised) on 4 vCPUs (Intel Xeon), summing to 38 s.", "r²SCAN relaxation (7 atoms, 4×4×4 k-mesh, 3 steps): 12 s on 4 vCPUs (Intel Xeon).", "r²SCAN single point with band energies, 2 runs (7 atoms, 4×4×4 k-mesh): 8 s (bands at 3 k-points) and 23 s (bands at 62 k-points) on 4 vCPUs (Intel Xeon).", "r²SCAN+SOC single point with band energies (7 atoms, 32 k-points, bands at 8 k-points): 17 s on 4 vCPUs (Intel Xeon).", "r²SCAN+SOC single point with band energies (7 atoms, 32 k-points, with a search for the band edges over many further k-points): 11 s on 16 vCPUs (AMD EPYC).", "Together these used 9.5 vCPU-minutes."]}}